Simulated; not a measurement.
{"formula": "Rb2K2BeP2", "space_group": "R-3m", "property": "relaxed structure and formation energy", "method": {"name": "r²SCAN+rVV10", "program": "dft"}, "notes": ["A learned potential took the relaxation's first steps, and DFT finished it. No distortion of lower symmetry was looked for, except any that an order of spins or orbitals brings, so the crystal may be unstable against one.", "The hull is built from a list of measured and predicted phases of these elements, in the same method. Most of those were relaxed by a learned potential and then loosely by DFT, which in a few left the potential's cell as it was.", "The formation energy is relative to bcc Rb, bcc K, hcp Be and black P (measured enthalpies usually start from red P or else from white P, which lies higher).", "Our list of phases has no other structure of this formula, so none was compared.", "The gap in r²SCAN+rVV10 is typically 20 to 30% too narrow, by our tests."], "values": {"formation_energy_eV_per_atom": -0.5, "energy_above_hull_meV_per_atom": 1, "cohesive_energy_eV_per_atom": 2.57, "band_gap_eV": 1.31, "gap_is_direct": false, "least_direct_gap_eV": 1.42, "density_g_per_cm3": 2.26, "volume_Å3_per_atom": 33.62, "magnetic_order": "none", "dimensions_of_bonding": 3, "is_polar": false, "nearest_neighbours_Å": {"Be–P": 1.98, "K–P": 3.36, "Rb–P": 3.43}, "neighbours": {"Rb": "4 P (1 at 3.43 and 3 at 3.48 Å) [RbP₄ tetrahedron]", "K": "3 P at 3.36 Å [KP₃, with angles of 113°]", "Be": "2 P at 1.98 Å (180° apart)", "P": "1 Be at 1.98 Å, 3 K at 3.36 Å and 4 Rb (1 at 3.43 and 3 at 3.48 Å) [PBeK₃Rb₄ cube]"}, "shortest_distances_of_other_pairs_Å": {"K–Be": 3.4, "K–K": 3.85, "Rb–Rb": 3.88, "Rb–K": 3.92}, "lowest_mixture_of_other_formulas": [{"formula": "K4BeP2", "space_group": "R-3m", "share_of_atoms": 0.5, "formation_energy_eV_per_atom": -0.514, "structure_is_from": "the Materials Project"}, {"formula": "Rb4BeP2", "space_group": "R-3m", "share_of_atoms": 0.5, "formation_energy_eV_per_atom": -0.488, "structure_is_by_analogy": true}], "energy_above_that_mixture_meV_per_atom": 1}, "structure": {"cell": {"a": 5.596, "c": 26.03}, "sites": [["Rb", "6c", 0, 0, 0.208], ["K", "6c", 0, 0, 0.3735], ["Be", "3a", 0, 0, 0], ["P", "6c", 0, 0, 0.0762]], "relaxed_in": "r²SCAN+rVV10", "before_relaxation": {"source": "a calculated one, made by putting other elements into a structure from the Materials Project or the Crystallography Open Database and relaxing it with the learned potential PET-OMat", "space_group": "R-3m", "cell": {"a": 5.698, "c": 26.223}, "sites": [["Rb", "6c", 0, 0, 0.2092], ["K", "6c", 0, 0, 0.3754], ["Be", "3a", 0, 0, 0], ["P", "6c", 0, 0, 0.0763]]}}, "notes_on_the_results": {"notes": ["No moments survive from a start with parallel spins.", "The band gap is indirect, from the zone-boundary point k = (0.5, 0, 0.5) to Γ. The least direct gap lies at Γ. Here k is in the reciprocal axes of the conventional cell."], "on_the_method": {"known_error": "On compounds with a large volume per atom in our tests, it missed measured formation enthalpies by 0.06 eV per atom and volumes by 1.7% on average. Its competing phases and elements may have used any of our builds. Put on one zero, their energies agreed within 0.13 meV per atom in nine of ten, but about one magnetic run in fifty ended in another state."}}, "run_times": {"relaxation_and_ground_state": ["The learned potential PET-MAD, first guess at the structure, which DFT may not use (7 atoms): 9 s on 4 vCPUs (Intel Xeon).", "r²SCAN+rVV10 single point, 2 runs (7 atoms): 7 s (196 k-points) and 13 s (49 k-points, spin-polarised) on 4 vCPUs.", "r²SCAN+rVV10 relaxation (7 atoms, 49 k-points, 5 steps): 8 s on 4 vCPUs (Intel Xeon).", "r²SCAN+rVV10 single point with band energies, 2 runs (7 atoms, 49 k-points): 5 s (bands at 8 k-points) and 10 s (bands at 36 k-points) on 4 vCPUs.", "Together these used 3.5 vCPU-minutes."]}}